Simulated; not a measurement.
{"formula": "HgCdTe2", "space_group": "P3m1", "property": "point defect", "of": {"defect": "Nd on Hg's site"}, "method": {"name": "HSE06 supercell at one k-point, with the atoms held where r²SCAN+rVV10 left them after a search in PBEsol, and corrected for its size, with the 4f electrons of Nd held in the core, as many as Nd³⁺ has", "program": "VASP 6.6.1, with our DFT code for the band gap and the permittivities, and pydefect 0.10.1 for the correction", "known_error": "This sort of defect wasn't checked systematically, but donors' levels deeper than 0.1 eV were 0.3 eV from measured ones on average, and anion vacancies' 0.5 eV; any level at which the 4f shell of Nd gains or loses an electron is missing, and so is any charge that needs one."}, "notes": ["Charges from +1 to −1 were calculated, in a supercell of 48 atoms whose images lie 11.9 Å apart. There, at one mean-value k-point, away from Γ, VASP relaxed eleven defect structures with PBEsol, and then, with r²SCAN+rVV10, the best at each charge that the defect held. A relaxation stops, often at its first step in the second functional, once it is predicted to gain under 4 meV more in the first or 8 meV in the second, and that gain is counted. One that runs out of steps may have up to 50 meV left. The size correction (after Kumagai and Oba) uses a static permittivity of 14.0 to 14.4 by axis, from our DFT code's perturbation theory with r²SCAN. That functional gives this crystal a direct gap of only 0.24 eV, so the permittivity is a rough one, from a coarse k-mesh that avoids the points of high symmetry.", "A shallow level's depth isn't the hybrid's own, since the model takes its mass and permittivity from the study in r²SCAN.", "The remaining notes are on the crystal's structure and ground state.", "With spin–orbit coupling a gap in r²SCAN+rVV10 is usually too narrow, so it needn't be nearer the real one than the gap without."], "caution": "Some of these results are doubtful; see the notes after them.", "values": {"host_band_gap_eV": 0.61, "stable_charges": [1, 0], "transition_levels": [{"charges": "+1/0", "above_valence_band_eV": 0.61, "below_conduction_band_eV": 0.0, "kind": "shallow donor"}]}, "structure": {"cell": {"a": 4.606, "c": 7.556}, "sites": [["Hg", "1a", 0, 0, 0], ["Cd", "1b", "1/3", "2/3", 0.4985], ["Te", "1a", 0, 0, 0.3747], ["Te", "1b", "1/3", "2/3", 0.8731]], "relaxed_in": "r²SCAN+rVV10", "starting_structure": "a calculated one from the Open Quantum Materials Database"}, "ground_state": {"method": "r²SCAN+rVV10", "program": "our DFT code", "energy_above_hull_meV_per_atom": 9, "magnetic_order": "none"}, "notes_on_the_results": {"notes": ["VASP then ran HSE06 on two of the defect's structures and on the perfect cell, with the atoms held. Those are the states that were stable in r²SCAN or might become so, and the hybrid hasn't tested any other charge. The valence-band top is the perfect cell's highest level, moved by r²SCAN's step from its k-point to the true top, and the gap of 0.6 eV is HSE06's by our DFT code. Spin–orbit coupling is left out, and may narrow that gap by up to a few tenths of an eV.", "As the Fermi level rises through the gap, the defect's charge goes from +1 to 0. (+1/0) is shallow: no deeper state of its electron was found, and a hydrogen-like model with a calculated band mass of 0.061 free-electron masses binds it by under 0.01 eV. No negative state was found to be stable in the gap.", "Counting from the valence-band top, the study from r²SCAN+rVV10's energies, in the same gap, has (+1/0) shallow, under 0.01 eV from the conduction-band bottom by a hydrogen-like model.", "At a charge of +1, it has 4 Te at 3.02 Å, where Hg had 4 Te at 2.83 Å.", "In HSE06 some of the charge is in a band at a charge of 0, so that state is left out.", "The 4f electrons of Nd are held in the core, so any band edge, level or trapping that they would bring is left out. At a charge of −1 the extra electrons spread widely from each of the search's usual starting structures that settled in PBEsol, whose conduction band lies too low. So four distorted starting structures were relaxed again at a k-point where that band lies 0.44 eV higher. The lowest structure that kept those electrons localised was relaxed in r²SCAN+rVV10 at the usual k-point, and kept them there too.", "These further numbers aren't settled. A state at a charge of 0 isn't counted, since some of the charge is in a band. If it is counted, then by HSE06's own states, at +1 and 0, (+1/0) lies 1.01 eV inside the conduction band. The energy of so spread an electron depends on the cell. At its one k-point, the perfect crystal's lowest empty level lies 1.22 eV above the conduction-band bottom, and the electron gains up to 0.08 eV by exchange with itself.", "With so narrow a gap in r²SCAN the bands are far from parabolic, so the band mass is rough, and so is a shallow level's depth. Only the nearest neighbours are listed, so longer bonds may be left out.", "Another form of this crystal is 5 meV per atom lower, so this one may be unstable to a distortion that this supercell can't hold.", "The remaining notes are on the crystal's structure and ground state.", "In r²SCAN+rVV10, a gap as narrow as this crystal's is often half the real one, or less."]}, "run_times": {"this_property": ["Our DFT code, r²SCAN single point, 2 runs (4 atoms): 4 s (75 k-points) and 8 s (320 k-points) on 4 vCPUs (AMD EPYC).", "Our DFT code, r²SCAN single point with band energies, 4 runs (4 atoms, 196 k-points): from 7 s (bands at 7 k-points) to 11 s (bands at 117 k-points) on 4 vCPUs (AMD EPYC), summing to 35 s.", "Our DFT code, HSE06 single point (4 atoms, 144 k-points): 26 s on 16 vCPUs (AMD EPYC).", "Our DFT code, HSE06 single point with band energies (4 atoms, 144 k-points, bands at 4 k-points): 45 s on 16 vCPUs (AMD EPYC).", "Our DFT code, r²SCAN DFPT permittivity and Born charges with their ground state (4 atoms, 75 k-points): 2.5 min on 4 vCPUs (AMD EPYC).", "Our DFT code, r²SCAN DFPT Γ-point phonons with their ground state (4 atoms, 75 k-points): 6.7 min on 4 vCPUs (AMD EPYC).", "pydefect, finite-size charge corrections, 12 runs: 2 to 3 s each on 4 vCPUs, summing to 25 s.", "Its runs, timed or not, include those on the perfect crystal, and the semilocal search for the defect's structures."]}}